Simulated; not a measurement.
{"formula": "CsSCN", "space_group": "Pnma", "property": "point defect", "of": {"defect": "P on S's site"}, "method": {"name": "r²SCAN+rVV10 supercell at one k-point, searched from several starting structures in PBEsol, corrected for its size, and set against HSE06's band edges", "program": "VASP 6.6.1, with our DFT code for the band edges and the permittivity, and pydefect 0.10.1 for the correction", "known_error": "Twenty-four acceptors' levels were 0.26 eV from measured ones on average, and mostly too deep; formation energies were 0.5 eV off for Schottky and Frenkel pairs, nearly all in halides, and a like calculation of neutral oxygen vacancies was 0.8 eV off."}, "notes": ["Charges from +3 to −1 were calculated, in a supercell of 48 atoms whose images lie 10.0 Å apart. There, at one mean-value k-point, away from Γ, VASP relaxed 16 defect structures with PBEsol, and then, with r²SCAN+rVV10, the best at each charge that the defect held. A relaxation stops, often at its first step in the second functional, once it is predicted to gain under 4 meV more in the first or 8 meV in the second, and that gain is counted. One that runs out of steps may have up to 50 meV left. The size correction (after Kumagai and Oba) uses a static permittivity of 4.4 to 5.7 by axis.", "Only the nearest neighbours are listed, so longer bonds may be left out.", "The remaining notes are on the crystal's structure and ground state.", "The gap in r²SCAN+rVV10 is typically 20 to 30% too narrow, by our tests."], "caution": "Some of these results are doubtful; see the notes after them.", "values": {"stable_charges": null, "transition_levels": null, "formation_energy_with_fermi_level_at_valence_band_top_eV": null, "formation_energy_with_fermi_level_in_mid_gap_eV": null}, "structure": {"cell": {"a": 7.885, "b": 6.186, "c": 8.346}, "sites": [["Cs", "4c", 0.1768, 0.25, 0.1094], ["C", "4c", 0.1697, 0.25, 0.5605], ["N", "4c", 0.2845, 0.25, 0.4698], ["S", "4c", 0.0153, 0.25, 0.6906]], "relaxed_in": "r²SCAN+rVV10", "starting_structure": "a calculated one from the Materials Project"}, "ground_state": {"method": "r²SCAN+rVV10", "program": "our DFT code", "energy_above_hull_meV_per_atom": 9, "magnetic_order": "none"}, "notes_on_the_results": {"notes": ["The band edges are HSE06's, by our DFT code, 5.4 eV apart. Aligned by the mean electrostatic potential, HSE06's valence-band top lies 0.42 eV below r²SCAN+rVV10's, and its conduction-band bottom 0.37 eV above r²SCAN+rVV10's, whose gap is 4.67 eV with the supercell's settings. Unless it is said below, a deep level stays put while those edges move, so its depth changes by that edge's shift.", "The defect's levels aren't settled, since at a charge of +3 the whole cell rearranged. Started from the same rearrangement, the perfect supercell gains nothing that matters in PBEsol, so the rearrangement is the defect's own, and reaches too far for this cell.", "The study goes on without counting those runs of the defect, so none of the numbers below is settled. That leaves no calculated state at a charge of +3, though one there may be stable. It may lie far lower, so any formation energy below may be far too high, and any charge beyond those that were calculated is a guess. As the Fermi level rises through the gap, the defect's charge goes from +2 to +1, then 0, then −1. (+2/+1) lies 0.35 eV above the valence-band top and 5.10 eV below the conduction-band bottom. (+1/0) lies 0.93 eV above the valence-band top and 4.52 eV below the conduction-band bottom. (0/−1) lies 2.67 eV above the valence-band top and 2.78 eV below the conduction-band bottom. A missing state could only deepen the acceptor level.", "At a charge of −1, it has 1 C at 1.66 Å, where S had 1 C at 1.63 Å. At a charge of 0, with one unpaired electron and 82% of the atoms' spin on one P and one N, it has 1 C at 1.70 Å, where S had 1 C at 1.63 Å. At a charge of +1, it has 1 C at 1.71 Å, where S had 1 C at 1.63 Å, and lies 1.2 Å off the site, and one S atom has moved 3.0 Å towards the defect's site. At a charge of +2, with one unpaired electron and 64% of the atoms' spin on one P and one N, it has 1 C at 1.75 Å, where S had 1 C at 1.63 Å, and lies 1.9 Å off the site, and one S atom has moved 3.5 Å towards the defect's site.", "Formation energy, not settled: 3.80 eV with the Fermi level in mid-gap (2.58 eV at the valence-band top and 1.08 eV at the conduction-band bottom), with chemical potentials, counted from the elements at 0 K, of −2.33 eV for P and −0.67 eV for S, in equilibrium with elemental C, solid Cs₂S₂ (structure by analogy), solid CsC₂N₃ from our own calculations and solid Cs₃PS₄ from OQMD. By these energies the crystal can't form from N₂ at 1000 K and 1 bar (−1.03 eV for N), so the growth that needs the least of that gas is taken, whether or not it is the best.", "At a charge of 0 the defect can capture an electron from the conduction-band bottom, which frees 2.78 eV. Its luminescence isn't settled, since its levels aren't, so these numbers are only for information. The atoms then move, by 4.0 amu^½ Å in mass-weighted distance, and give 0.51 eV to phonons, so the emission peaks at 2.27 eV. Of that relaxation, 0.26 eV is the correction for the cell's size, mostly for the ions' polarisation beyond it. The motion and its forces are only those within the cell. By the forces that set off that motion, the phonons' mean energy is 66 meV, and so the Huang–Rhys factor is 7.7. That makes the band 0.43 eV wide at half its height in the cold, and 0.47 eV at 300 K. The two states' parabolas cross 2.5 eV up, which is the classical barrier to capture without light. Any error in HSE06's gap passes into these energies.", "At a charge of +3 and +1 at least one starting structure didn't settle, or rearranged the whole cell, and is left out.", "These further numbers aren't settled. A state at a charge of +3 isn't counted, since the whole cell rearranged. If it is counted, then by r²SCAN+rVV10's own states, at +3, +2, +1, 0 and −1, (+3/+1) lies 0.41 eV above the valence-band top."]}, "run_times": {"this_property": ["Our DFT code, r²SCAN single point, 2 runs (16 atoms): 10 s (24 k-points) and 18 s (96 k-points) on 4 vCPUs (AMD EPYC).", "Our DFT code, r²SCAN single point with band energies (16 atoms, 24 k-points, bands at 36 k-points): 7 s on 16 vCPUs (AMD EPYC).", "Our DFT code, r²SCAN single point with band energies, 2 runs (16 atoms, 24 k-points): 9 s (bands at 7 k-points) and 11 s (bands at 12 k-points) on 4 vCPUs (AMD EPYC).", "Our DFT code, HSE06 single point with band energies (16 atoms, 3×3×3 k-mesh, bands at 2 k-points): 81 s on 16 vCPUs (AMD EPYC).", "Our DFT code, r²SCAN single point with band energies (16 atoms, 54 k-points, bands at 4 k-points): 15 s on 4 vCPUs (AMD EPYC).", "Our DFT code, r²SCAN DFPT Γ-point phonons, permittivity and Born charges with their ground state (16 atoms, 24 k-points, further k-points of its own for the field's response): 32 s on 16 vCPUs (AMD EPYC).", "pydefect, finite-size charge corrections, 19 runs: 1 to 3 s each on 4 vCPUs, summing to 42 s.", "Its runs, timed or not, include those on the perfect crystal, and any on an element, but not those behind its hull of competing phases."]}}